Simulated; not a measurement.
{"series": "on hydroxylated monoclinic HfO₂(001), with 7.6 bridging OH per nm²: first HfL₄ binds at O–H and loses L as HL; and in this step the grafted group loses L as HL to another O–H", "what_changes": "the ligand L", "about": "These values are gathered from the members' own records, and the series may have further members that aren't given here. A pair of members is compared in the methods that have both. The methods disagree on it if two put it in opposite orders, each by more than any stated margin, and it's otherwise too close to tell if one is within that margin. Signs are counted likewise. A percentage is null where the mean size is within the margin. Agreement between methods doesn't show that they're right.", "quantities": [{"quantity": "the barrier from the lowest earlier minimum on the surface to the saddle, in eV", "methods_and_checks": ["Plane-wave PAW DFT on slabs in the DFT code, with no zero-point terms. A learned potential proposed the structures, r²SCAN+rVV10 converged them, and any other method is a single point on those. This sort of step missed our check against measurements. Against 4 measured apparent activation energies, of silanes with silica's OH and of water with Al–CH₃, with zero-point terms added, r²SCAN+rVV10 was off by 0.27 eV on average (31% of their mean size), and too low in 2. On the same structures the error was 0.26 eV (30%) in HSE06-D3(BJ), 0.28 eV (33%) in rev-vdW-DF2, 0.48 eV (56%) in RPBE. Of 5 differences over 0.3 eV between those cases, r²SCAN+rVV10 had the right sign in 3, and was off by 0.45 eV (55%) on average. One reference was measured in supercritical CO₂, and one is our slope through two measured rates. No barrier of a metal precursor, or on a nitride, was checked. As a rough test of energies, one molecule's ligand exchanges in r²SCAN+rVV10 released this share of a whole cycle's measured heat, which includes the film's condensation: 72% for Al₂O₃. RPBE has no dispersion term, so can put a state that dispersion binds, as it does a large adsorbed molecule, far too high. The methods' agreement is therefore also counted without it."], "members": [{"member": "Cl", "note": "Its own record lists a doubt. Its step draws two distant sites together, and its energies may be far lower at a closer pair. Its saddle is very loose, or another motion's.", "r²SCAN+rVV10": 1.49, "HSE06-D3(BJ)": 1.49, "rev-vdW-DF2": 1.31, "RPBE": 0.92, "ωB97M-V": 1.57}, {"member": "NEtMe", "r²SCAN+rVV10": 0.48, "HSE06-D3(BJ)": 0.44, "rev-vdW-DF2": 0.41, "RPBE": 0.28, "ωB97M-V": 0.61}, {"member": "NMe₂", "r²SCAN+rVV10": 0.48, "HSE06-D3(BJ)": 0.48, "rev-vdW-DF2": 0.44, "RPBE": 0.44, "ωB97M-V": 0.59}], "agreement": {"margin": 0.03, "all methods but RPBE": {"on_each_member's_sign": {"agree": 3, "disagree": 0}, "on_each_pair's_order": {"agree": 2, "disagree": 0, "too_close_to_tell": 1}}, "all methods": {"on_each_member's_sign": {"agree": 3, "disagree": 0}, "on_each_pair's_order": {"agree": 2, "disagree": 0, "too_close_to_tell": 1}}, "HSE06-D3(BJ) against r²SCAN+rVV10": {"on_each_member's_sign": {"agree": 3, "disagree": 0}, "on_each_pair's_order": {"agree": 2, "disagree": 0, "too_close_to_tell": 1}, "mean_difference": -0.0133, "mean_absolute_difference_as_percent_of_the_mean_size": 1.6, "mean_absolute_difference_in_changes_between_members_as_percent_of_their_mean_size": 4.0}, "rev-vdW-DF2 against r²SCAN+rVV10": {"on_each_member's_sign": {"agree": 3, "disagree": 0}, "on_each_pair's_order": {"agree": 2, "disagree": 0, "too_close_to_tell": 1}, "mean_difference": -0.0967, "mean_absolute_difference_as_percent_of_the_mean_size": 11.8, "mean_absolute_difference_in_changes_between_members_as_percent_of_their_mean_size": 13.9}, "ωB97M-V against r²SCAN+rVV10": {"on_each_member's_sign": {"agree": 3, "disagree": 0}, "on_each_pair's_order": {"agree": 2, "disagree": 0, "too_close_to_tell": 1}, "mean_difference": 0.107, "mean_absolute_difference_as_percent_of_the_mean_size": 13.1, "mean_absolute_difference_in_changes_between_members_as_percent_of_their_mean_size": 5.0}, "RPBE against r²SCAN+rVV10": {"on_each_member's_sign": {"agree": 3, "disagree": 0}, "on_each_pair's_order": {"agree": 2, "disagree": 0, "too_close_to_tell": 1}, "mean_difference": -0.27, "mean_absolute_difference_as_percent_of_the_mean_size": 33.1, "mean_absolute_difference_in_changes_between_members_as_percent_of_their_mean_size": 52.5}}}, {"quantity": "the largest rise on the whole way from the reactants to the products, any desorption included, in eV", "methods_and_checks": ["Plane-wave PAW DFT on slabs in the DFT code, with no zero-point terms. A learned potential proposed the structures, r²SCAN+rVV10 converged them, and any other method is a single point on those. This sort of step missed our check against measurements. Against 4 measured apparent activation energies, of silanes with silica's OH and of water with Al–CH₃, with zero-point terms added, r²SCAN+rVV10 was off by 0.27 eV on average (31% of their mean size), and too low in 2. On the same structures the error was 0.26 eV (30%) in HSE06-D3(BJ), 0.28 eV (33%) in rev-vdW-DF2, 0.48 eV (56%) in RPBE. Of 5 differences over 0.3 eV between those cases, r²SCAN+rVV10 had the right sign in 3, and was off by 0.45 eV (55%) on average. One reference was measured in supercritical CO₂, and one is our slope through two measured rates. No barrier of a metal precursor, or on a nitride, was checked. As a rough test of energies, one molecule's ligand exchanges in r²SCAN+rVV10 released this share of a whole cycle's measured heat, which includes the film's condensation: 72% for Al₂O₃. RPBE has no dispersion term, so can put a state that dispersion binds, as it does a large adsorbed molecule, far too high. The methods' agreement is therefore also counted without it."], "members": [{"member": "Cl", "note": "Its own record lists a doubt. Its step draws two distant sites together, and its energies may be far lower at a closer pair.", "r²SCAN+rVV10": 1.89, "HSE06-D3(BJ)": 1.88, "rev-vdW-DF2": 1.62, "RPBE": 0.93, "ωB97M-V": 1.99}, {"member": "NEtMe", "r²SCAN+rVV10": 1.27, "HSE06-D3(BJ)": 1.23, "rev-vdW-DF2": 1.1, "RPBE": 0.28, "ωB97M-V": 1.42}, {"member": "NMe₂", "r²SCAN+rVV10": 1.27, "HSE06-D3(BJ)": 1.25, "rev-vdW-DF2": 1.13, "RPBE": 0.44, "ωB97M-V": 1.41}], "agreement": {"margin": 0.03, "all methods but RPBE": {"on_each_member's_sign": {"agree": 3, "disagree": 0}, "on_each_pair's_order": {"agree": 2, "disagree": 0, "too_close_to_tell": 1}}, "all methods": {"on_each_member's_sign": {"agree": 3, "disagree": 0}, "on_each_pair's_order": {"agree": 2, "disagree": 0, "too_close_to_tell": 1}}, "HSE06-D3(BJ) against r²SCAN+rVV10": {"on_each_member's_sign": {"agree": 3, "disagree": 0}, "on_each_pair's_order": {"agree": 2, "disagree": 0, "too_close_to_tell": 1}, "mean_difference": -0.0233, "mean_absolute_difference_as_percent_of_the_mean_size": 1.6, "mean_absolute_difference_in_changes_between_members_as_percent_of_their_mean_size": 4.8}, "rev-vdW-DF2 against r²SCAN+rVV10": {"on_each_member's_sign": {"agree": 3, "disagree": 0}, "on_each_pair's_order": {"agree": 2, "disagree": 0, "too_close_to_tell": 1}, "mean_difference": -0.193, "mean_absolute_difference_as_percent_of_the_mean_size": 13.1, "mean_absolute_difference_in_changes_between_members_as_percent_of_their_mean_size": 21.0}, "ωB97M-V against r²SCAN+rVV10": {"on_each_member's_sign": {"agree": 3, "disagree": 0}, "on_each_pair's_order": {"agree": 2, "disagree": 0, "too_close_to_tell": 1}, "mean_difference": 0.13, "mean_absolute_difference_as_percent_of_the_mean_size": 8.8, "mean_absolute_difference_in_changes_between_members_as_percent_of_their_mean_size": 8.1}, "RPBE against r²SCAN+rVV10": {"on_each_member's_sign": {"agree": 3, "disagree": 0}, "on_each_pair's_order": {"agree": 2, "disagree": 0, "too_close_to_tell": 1}, "mean_difference": -0.927, "mean_absolute_difference_as_percent_of_the_mean_size": 62.8, "mean_absolute_difference_in_changes_between_members_as_percent_of_their_mean_size": 25.8}}}, {"quantity": "the reaction energy, in eV", "methods_and_checks": ["Plane-wave PAW DFT on slabs in the DFT code, with no zero-point terms. A learned potential proposed the structures, r²SCAN+rVV10 converged them, and any other method is a single point on those. This sort of step missed our check against measurements. Against 4 measured apparent activation energies, of silanes with silica's OH and of water with Al–CH₃, with zero-point terms added, r²SCAN+rVV10 was off by 0.27 eV on average (31% of their mean size), and too low in 2. On the same structures the error was 0.26 eV (30%) in HSE06-D3(BJ), 0.28 eV (33%) in rev-vdW-DF2, 0.48 eV (56%) in RPBE. Of 5 differences over 0.3 eV between those cases, r²SCAN+rVV10 had the right sign in 3, and was off by 0.45 eV (55%) on average. One reference was measured in supercritical CO₂, and one is our slope through two measured rates. No barrier of a metal precursor, or on a nitride, was checked. As a rough test of energies, one molecule's ligand exchanges in r²SCAN+rVV10 released this share of a whole cycle's measured heat, which includes the film's condensation: 72% for Al₂O₃. RPBE has no dispersion term, so can put a state that dispersion binds, as it does a large adsorbed molecule, far too high. The methods' agreement is therefore also counted without it."], "members": [{"member": "Cl", "note": "Its own record lists a doubt. Its step draws two distant sites together, and its energies may be far lower at a closer pair. In RPBE another of its products lies lower.", "r²SCAN+rVV10": 1.61, "HSE06-D3(BJ)": 1.61, "rev-vdW-DF2": 1.42, "RPBE": 0.94, "ωB97M-V": 1.72}, {"member": "NEtMe", "r²SCAN+rVV10": 0.43, "HSE06-D3(BJ)": 0.35, "rev-vdW-DF2": 0.27, "RPBE": -1.0, "ωB97M-V": 0.61}, {"member": "NMe₂", "r²SCAN+rVV10": 0.56, "HSE06-D3(BJ)": 0.52, "rev-vdW-DF2": 0.43, "RPBE": -0.58, "ωB97M-V": 0.71}], "agreement": {"margin": 0.03, "all methods but RPBE": {"on_each_member's_sign": {"agree": 3, "disagree": 0}, "on_each_pair's_order": {"agree": 3, "disagree": 0}}, "all methods": {"on_each_member's_sign": {"agree": 1, "disagree": 2}, "on_each_pair's_order": {"agree": 3, "disagree": 0}}, "HSE06-D3(BJ) against r²SCAN+rVV10": {"on_each_member's_sign": {"agree": 3, "disagree": 0}, "on_each_pair's_order": {"agree": 3, "disagree": 0}, "mean_difference": -0.04, "mean_absolute_difference_as_percent_of_the_mean_size": 4.6, "mean_absolute_difference_in_changes_between_members_as_percent_of_their_mean_size": 6.8}, "rev-vdW-DF2 against r²SCAN+rVV10": {"on_each_member's_sign": {"agree": 3, "disagree": 0}, "on_each_pair's_order": {"agree": 3, "disagree": 0}, "mean_difference": -0.16, "mean_absolute_difference_as_percent_of_the_mean_size": 18.5, "mean_absolute_difference_in_changes_between_members_as_percent_of_their_mean_size": 5.1}, "ωB97M-V against r²SCAN+rVV10": {"on_each_member's_sign": {"agree": 3, "disagree": 0}, "on_each_pair's_order": {"agree": 3, "disagree": 0}, "mean_difference": 0.147, "mean_absolute_difference_as_percent_of_the_mean_size": 16.9, "mean_absolute_difference_in_changes_between_members_as_percent_of_their_mean_size": 5.9}, "RPBE against r²SCAN+rVV10": {"on_each_member's_sign": {"agree": 1, "disagree": 2}, "on_each_pair's_order": {"agree": 3, "disagree": 0}, "mean_difference": -1.08, "mean_absolute_difference_as_percent_of_the_mean_size": 124.6, "mean_absolute_difference_in_changes_between_members_as_percent_of_their_mean_size": 64.4}}}]}